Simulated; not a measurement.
{"formula": "Na2TlMoF6", "space_group": "P2_1/c", "property": "effective masses", "method": {"name": "r²SCAN+U without spin–orbit coupling or phonons, as the bare bands' conductivity masses, averaged over each edge's carriers at 300 K", "program": "The DFT code and BoltzTraP2 26.3.1"}, "notes": ["A carrier's mass is the harmonic mean over directions.", "The distance to the next band is the least at one k-point, among the states within 0.1 eV of the edge.", "A density-of-states mass is that of one band with both spins which would hold as many carriers.", "Spin–orbit coupling on its heavy atoms can change the masses markedly.", "The moments are held in their order, which a real crystal may have lost at 300 K. Another order, even of nearly the same energy, can halve or double a heavy mass.", "These masses can depend strongly on the U, and with the same U two codes differed by a quarter in one of our tests. Real carriers in such a crystal may hop as small polarons, which are left out.", "Coordinates of k are in the reciprocal axes of the conventional cell.", "The remaining notes are on the crystal's structure and ground state.", "The gap in r²SCAN+U may be too narrow, but a U on Mo or W can also open a gap in a crystal that is really a metal.", "r²SCAN+U can choose the wrong magnetic order, or give one to a crystal that really has none."], "caution": "Some of these results are doubtful; see the notes after them.", "values": {"electron_mass_mₑ": 0.91, "electron_masses_by_direction_mₑ": {"at 7° from a": 0.7, "at 7° from the normal to the ab plane": 1.0, "along b": 1.1}, "electron_density_of_states_mass_mₑ": 0.64, "effective_density_of_conduction_states_at_300_K_per_cm3": 1.3e+19, "conduction_bottom_at": "zone-boundary point k = (0.5, 0, 0)", "distance_to_the_next_conduction_band_of_its_spin_eV": 0.03, "distance_to_the_conduction_bottom_of_the_other_spin_eV": 0.09, "hole_mass_mₑ": 4.6, "hole_masses_by_direction_mₑ": {"along a": 2.9, "along b": 3.5, "normal to the ab plane": 44}, "hole_density_of_states_mass_mₑ": 4.6, "effective_density_of_valence_states_at_300_K_per_cm3": 2.5e+20, "valence_top_at": "zone-boundary point k = (0.5, 0.5, −0.5)", "distance_to_the_next_valence_band_of_its_spin_eV": 0.0, "distance_to_the_valence_top_of_the_other_spin_eV": 1.91}, "structure": {"cell": {"a": 5.892, "b": 6.289, "c": 10.266, "beta": 124.8}, "sites": [["Na", "4e", 0.2147, 0.0068, 0.7135], ["Tl", "2a", 0, 0, 0], ["Mo", "2d", 0.5, 0, 0.5], ["F", "4e", 0.1802, 0.1373, 0.4946], ["F", "4e", 0.1964, 0.7878, 0.3392], ["F", "4e", 0.4618, 0.1851, 0.3205]], "relaxed_in": "r²SCAN+U (U = 2.7 eV on Mo)", "starting_structure": "a calculated one from the Alexandria database"}, "ground_state": {"method": "r²SCAN+U", "program": "dft", "energy_above_hull_meV_per_atom": 46, "magnetic_order": "ferromagnetic", "kind_of_order_is_decided_in_this_method": false}, "notes_on_the_results": {"notes": ["Two bands of one spin meet at the valence top, to within 5 meV.", "The remaining notes are on the crystal's structure and ground state.", "The crystal's relaxation moved far from the starting structure.", "The magnetic order is undecided, since the lowest states are too close to rank with confidence."], "on_the_method": {"known_error": "We have no test on magnets or on bands as narrow as its holes', whose masses depend strongly on the functional and the U, and whose real carriers often hop as small polarons."}}, "run_times": {"this_property": ["r²SCAN+U single point with band energies, 5 runs (20 atoms, 120 k-points, spin-polarised): from 32 s (bands at 57 k-points) to 57 s (bands at 194 k-points) on 16 vCPUs (Intel Xeon), summing to 3.8 min.", "BoltzTraP2, band interpolation and Boltzmann transport (20 atoms, 10 bands, 490 irreducible k-points): 6 s on 4 vCPUs (AMD EPYC).", "Together these used 62 vCPU-minutes."]}}